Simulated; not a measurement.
{"formula": "BaPd2F8", "space_group": "C2/m", "property": "magnetic ground state among collinear orders", "method": {"name": "r²SCAN", "program": "dft", "known_error": "On insulators without a U in our tests, it told rightly whether a magnet has a net moment or is an antiferromagnet in 124 of 135, missed measured ordered moments by 0.4 μB on average, and gave an order to 9 of 22 that really have none. Its competing phases and elements may have used any of our builds. Put on one zero, their energies agreed within 0.13 meV per atom in nine of ten, but about one magnetic run in fifty ended in another state."}, "notes": ["The moments are spins alone, and a site's is that within a sphere whose radius is about 0.4 of its atom's shortest bond."], "caution": "Some of these results are doubtful; see the notes after them.", "structure": {"cell": {"a": 9.693, "b": 8.212, "c": 4.459, "beta": 102.21}, "sites": [["Ba", "2a", 0, 0, 0], ["Pd", "4i", 0.381, 0, 0.7084], ["F", "4i", 0.1762, 0, 0.6324], ["F", "4i", 0.4045, 0, 0.2179], ["F", "8j", 0.1159, 0.2664, 0.2796]], "relaxed_in": "r²SCAN", "starting_structure": "a calculated one from the Alexandria database"}, "values": {"magnetic_order": "antiferromagnetic", "kind_of_order_is_decided_in_this_method": true, "net_moment_μB_per_formula_unit": 0.0, "site_moments_μB": {"Pd": [0.53, -0.53]}, "list_of_orders": [{"order": "the ground state's order (spins opposed in none of the Pd–Pd pairs at 3.05 Å, all at 3.18 Å, all at 4.42 Å and half at 5.00 Å)", "energy_meV_per_magnetic_atom": -108}, {"order": "spins opposed in none of the Pd–Pd pairs at 3.05 Å, all at 3.18 Å, all at 4.42 Å and all at 5.00 Å", "energy_meV_per_magnetic_atom": -108}, {"order": "spins opposed in none of the Pd–Pd pairs at 3.05 Å, all at 3.18 Å, all at 4.42 Å and none at 5.00 Å", "energy_meV_per_magnetic_atom": -108}, {"order": "spins opposed in all of the Pd–Pd pairs at 3.05 Å, none at 3.18 Å, all at 4.42 Å and half at 5.00 Å", "energy_meV_per_magnetic_atom": -107}, {"order": "no moments", "energy_meV_per_magnetic_atom": 0}]}, "ground_state": {"method": "r²SCAN", "program": "dft", "energy_above_hull_meV_per_atom": 106}, "notes_on_the_results": {"notes": ["By their coarse meshes of k-points, the list's energies can be several meV off.", "Spins are parallel out to 3.09 Å, and opposed in all of the Pd–Pd pairs at 3.25 Å and in all at 4.46 Å. The spins form (1 1 −1) layers 1.3 to 2.5 Å apart, two up and two down. The pairs that F bridges at over 140° are Pd–F–Pd at 4.46 Å (169°), all opposed.", "This is the lowest state found from 15 collinear starts. The list's distances and energies, per Pd, are from rougher runs with fewer k-points, on the structure relaxed from parallel spins. With the two compared states relaxed and with the full k-points, this state lies 122 meV per Pd below the state without moments. The list leaves out further states, from −107 up. In the list, the state at 0 is a metal.", "Without a U, the gap in r²SCAN of a compound with moments on an open d shell can be several times too narrow."]}}